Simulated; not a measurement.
{"formula": "Sc2HfGa", "space_group": "P4/mmm", "property": "electric field gradients and quadrupole couplings", "method": {"name": "r²SCAN", "program": "dft", "known_error": "In our tests on 74 crystals, 83 quadrupole couplings of various elements lay typically 10% from the measured ones, and within 25% four times in five, though small ones can be far off."}, "notes": ["The gradients are for atoms at rest. Vzz is the tensor's principal value of largest size. A coupling is the size of eQVzz/h, for the isotope's tabulated quadrupole moment Q (Stone, IAEA, INDC(NDS)-0833, 2021).", "Spin–orbit coupling is left out, which can move the gradients at and beside Hf. In our tests it moved some heavy elements' by next to nothing, and Bi's in Bi₂Se₃ by over half."], "caution": "Some of these results are doubtful; see the notes after them.", "structure": {"cell": {"a": 3.231, "c": 8.037}, "sites": [["Sc", "2g", 0, 0, 0.2749], ["Hf", "1c", 0.5, 0.5, 0], ["Ga", "1d", 0.5, 0.5, 0.5]], "relaxed_in": "r²SCAN", "starting_structure": "a calculated one from the Alexandria database"}, "values": {"sites": {"Sc": {"Vzz_1e21_V_per_m2": -0.89, "asymmetry": 0.0, "isotope": "45Sc", "quadrupole_coupling_size_MHz": 4.76, "highest_NQR_line_MHz": 1.02}, "Hf": {"Vzz_1e21_V_per_m2": 11.4, "asymmetry": 0.0, "isotope": "177Hf", "quadrupole_coupling_size_MHz": 933, "highest_NQR_line_MHz": 200}, "Ga": {"Vzz_1e21_V_per_m2": -4.05, "asymmetry": 0.0, "Vzz_axis": "along c", "isotope": "69Ga", "quadrupole_coupling_size_MHz": 16.7, "highest_NQR_line_MHz": 8.37}}}, "ground_state": {"method": "r²SCAN", "program": "dft", "energy_above_hull_meV_per_atom": 96, "magnetic_order": "none"}, "notes_on_the_results": {"notes": ["By Löwdin's projections, Ga's p orbital along the axis of Vzz holds 1.00 electrons, and the two across it 0.80 each on average. These counts move charge from anions to cations, so they compare only between sites with like neighbours, and to about 0.03 electron. In our tests an imbalance of under 0.2 electron followed the gradient poorly.", "At Sc and Hf, a coarser mesh of k-points may change the gradient by up to a quarter, or by 0.04 × 10²¹ V/m² where it is small."]}, "run_times": {"this_property": ["r²SCAN single point with electric field gradients (4 atoms, 12,168 k-points): 16 s on 16 vCPUs (AMD EPYC).", "r²SCAN single point with electric field gradients (4 atoms, 4,536 k-points): 19 s on 4 vCPUs (Intel Xeon).", "r²SCAN single point (4 atoms, 2,560 k-points): 19 s on 4 vCPUs (AMD EPYC).", "Together these used 6.8 vCPU-minutes."]}}